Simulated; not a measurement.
{"material": "P6₃/mmc PtSb(10-10) on Pmn2₁ WTe₂(001)", "family": "joints between two conductors", "design": {"substrate": "WTe2", "film": "PtSb", "fit": 1}, "method": "One abrupt interface between two stoichiometric slabs in vacuum, at 0 K, with the film strained to the substrate. Indices are on the axes of each space group's standard setting. Each crystal was relaxed beforehand in r²SCAN+rVV10 in VASP. The learned potential PET-MAD ranked its faces and endings, and with D3 chose the arrangement, and but for magnetic metals and some other magnets set the film's thinning and inner displacements and each slab's far face, which DFT holds as they are. r²SCAN+rVV10 in our DFT code (PAW, 480 eV, dipole correction) relaxed up to 6 Å on each side of the interface, and the same atoms of each slab alone, for up to three pairs of endings. The values are those of the pair with the highest work of separation less the cost of its two cuts, which is the potential's less what the bare slabs gain in DFT.", "check_against_measurements": {"summary": "The works were compared with published values for 30 pairs. The 6 pairs of solid elements, whose values rest on estimated surface energies, were 0.27 J/m² off (root mean square), but the 24 of a metal on a carbide, nitride or boride, mostly measured as liquid drops and then raised by 28% (the median by which the solid metals' calculated surface energies exceed their liquids' measured surface tensions), were 1.3 J/m² too high on average, and their differences hardly beat predicting none (1.15 against 1.26 J/m²). The work functions of 41 faces, nearly all of elements, were 0.31 eV off, and 0.11 eV too low on average. Works between other compounds, and the distance, are unchecked. About a fifth of the library was added after this comparison: most of its magnets, ordered alloys and semimetals, every crystal of over 24 atoms, and those with Pr, Nd or a noble gas.", "properties": {"work of separation": {"bar": "missed, with an error in a change of 1.18 J/m², against a bar of 0.45 and 1.44 for predicting no change", "least_change_taken_as_resolved": "1.45 J/m²"}, "contact potential": {"bar": "missed, with an error in a change of 0.41 eV, against a bar of 0.30 and 0.82 for predicting no change", "least_change_taken_as_resolved": "0.45 eV"}}}, "warnings": ["Nothing tests how far the two crystals would react in time, or whether this interface could be grown. Other faces, endings or oxygen contents can give very different values."], "caution": "Some of these results are doubtful; see the notes after them.", "substrate": {"formula": "WTe2", "space_group": "Pmn2_1", "lattice_lengths_A": [3.497, 6.279, 14.387], "face": "(001)", "cells_in_the_ending": 1, "outer_planes_before_relaxing": "Te, Te at 0.6 Å, W₂ at 2.1 Å", "on_the_relaxed_bare_face": "each element's outermost atom lies at a depth of 0.0 Å for Te and 2.0 Å for W", "bare_work_function_eV": 4.65}, "film": {"formula": "PtSb", "space_group": "P6_3/mmc", "lattice_lengths_A": [4.16, 4.16, 5.52], "face": "(10-10)", "cells_in_the_ending": 1, "outer_planes_before_relaxing": "Sb, Pt₂ at 1.2 Å, Sb at 2.4 Å", "on_the_relaxed_bare_face": "each element's outermost atom lies at a depth of 0.0 Å for Sb and 1.2 Å for Pt", "note": "The lattice lengths are the unstrained crystal's, and the bare levels the strained film's.", "bare_work_function_eV": 4.62}, "fit": "6 cells of PtSb(10-10) on 6 of WTe₂(001), with [0001] along [100], in 131.7 Å² and 168 atoms; the film is strained by +0.6% and −5.0% in the plane and +2.4% along its normal", "values": {"work_of_separation_J_per_m2": 0.34, "shortest_distance_across_A": 3.32, "contact_potential_eV": -0.03}, "standard_errors": {}, "definitions": {"work_of_separation_J_per_m2": "The energy to part the interface into two relaxed slabs, with the film still strained.", "shortest_distance_across_A": "The shortest distance between an atom of the substrate and one of the film.", "contact_potential_eV": "The film's work function less the substrate's, on the bare faces that join."}, "search": ["the learned potential PET-MAD, with D3's dispersion, relaxed 32 placings, and has a work of separation of 0.41 J/m² for this one", "WTe₂ ends, before relaxing and in one cell of its face, in Te, Te at 0.6 Å, W₂ at 2.1 Å", "PtSb ends, before relaxing and in one cell of its face, in Sb, Pt₂ at 1.2 Å, Sb at 2.4 Å"], "other_endings": [], "bonding": "shortest distance across 3.32 Å (Sb–Te, the film's atom first); contacts within 1.17 times their covalent radii and 0.7 Å of both atoms' shortest: none", "structure": {"cell_A": [[10.49, 0.0, 0.0], [0.0, 12.559, 0.0], [0.0, 0.0, 40.96]], "symbols": "Te Te W W Te Te Te Te W W Te Te Te Te W W Te Te Te Te W W Te Te Te Te W W Te Te Te Te W W Te Te Te Te W W Te Te Te Te W W Te Te Te Te W W Te Te Te Te W W Te Te Te Te W W Te Te Te Te W W Te Te Sb Pt Pt Sb Sb Pt Pt Sb Sb Pt Pt Sb Sb Pt Pt Sb Sb Pt Pt Sb Sb Pt Pt Sb Sb Pt Pt Sb Sb Pt Pt Sb Sb Pt Pt Sb Sb Pt Pt Sb Sb Pt Pt Sb Sb Pt Pt Sb Sb Pt Pt Sb Sb Pt Pt Sb Sb Pt Pt Sb Sb Pt Pt Sb Sb Pt Pt Sb Sb Pt Pt Sb Sb Pt Pt Sb Sb Pt Pt Sb Sb Pt Pt Sb Sb Pt Pt Sb Sb Pt Pt Sb Sb Pt Pt Sb", "substrate_atoms": 72, "positions_from_the_learned_potential_A": [[1.76, 1.88, 6.79], [0.0, 4.99, 7.4], [0.01, 2.51, 8.77], [1.75, 0.27, 8.98], [1.74, 4.06, 10.33], [0.0, 0.9, 10.96], [10.45, 4.52, 13.91], [1.68, 1.37, 14.5], [1.65, 3.85, 15.88], [10.39, 6.09, 16.13], [10.48, 2.28, 17.46], [1.76, 5.45, 18.03], [1.76, 8.16, 6.79], [0.0, 11.27, 7.4], [0.01, 8.79, 8.77], [1.75, 6.55, 8.98], [1.74, 10.34, 10.33], [0.0, 7.17, 10.96], [0.01, 10.71, 13.99], [1.76, 7.59, 14.64], [1.79, 10.09, 15.94], [10.47, 12.35, 16.14], [0.0, 8.55, 17.53], [1.78, 11.76, 18.05], [5.25, 1.88, 6.79], [3.5, 4.99, 7.4], [3.5, 2.51, 8.77], [5.24, 0.27, 8.98], [5.24, 4.06, 10.33], [3.5, 0.9, 10.96], [3.51, 4.42, 13.99], [5.3, 1.33, 14.56], [5.35, 3.81, 15.91], [3.6, 6.06, 16.13], [3.47, 2.3, 17.4], [5.26, 5.37, 18.12], [5.25, 8.16, 6.79], [3.5, 11.27, 7.4], [3.5, 8.79, 8.77], [5.24, 6.55, 8.98], [5.24, 10.34, 10.33], [3.5, 7.17, 10.96], [3.49, 10.7, 13.9], [5.26, 7.63, 14.56], [5.22, 10.13, 15.89], [3.41, 12.39, 16.0], [3.54, 8.55, 17.52], [5.22, 11.84, 17.94], [8.75, 1.88, 6.79], [7.0, 4.99, 7.4], [7.0, 2.51, 8.77], [8.74, 0.27, 8.98], [8.74, 4.06, 10.33], [6.99, 0.9, 10.96], [7.02, 4.5, 13.93], [8.77, 1.36, 14.54], [8.74, 3.85, 15.92], [6.99, 6.09, 16.15], [7.04, 2.26, 17.49], [8.72, 5.44, 18.15], [8.75, 8.16, 6.79], [7.0, 11.27, 7.4], [7.0, 8.79, 8.77], [8.74, 6.55, 8.98], [8.74, 10.34, 10.33], [6.99, 7.17, 10.96], [7.01, 10.73, 13.96], [8.72, 7.65, 14.57], [8.74, 10.1, 15.96], [7.13, 12.36, 16.11], [6.97, 8.57, 17.52], [8.76, 11.7, 18.16], [8.59, 4.91, 34.17], [7.27, 7.0, 32.95], [9.89, 7.0, 32.94], [0.72, 9.09, 31.84], [8.58, 7.0, 30.57], [7.27, 9.09, 29.36], [9.9, 9.1, 29.36], [0.72, 7.0, 28.14], [8.59, 4.91, 26.93], [7.27, 6.99, 25.71], [9.89, 6.99, 25.71], [0.73, 9.09, 24.53], [8.59, 6.95, 23.24], [7.27, 4.89, 22.09], [9.9, 4.89, 22.07], [0.7, 7.04, 20.91], [3.34, 4.91, 34.17], [2.03, 7.0, 32.95], [4.65, 7.0, 32.94], [5.96, 9.09, 31.84], [3.34, 7.0, 30.57], [2.03, 9.09, 29.36], [4.65, 9.1, 29.36], [5.96, 7.0, 28.14], [3.34, 4.91, 26.93], [2.03, 6.99, 25.7], [4.65, 6.99, 25.7], [5.95, 9.09, 24.53], [3.34, 7.0, 23.21], [2.03, 4.92, 22.11], [4.65, 4.92, 22.12], [5.99, 7.03, 20.93], [8.59, 9.09, 34.17], [7.27, 11.18, 32.95], [9.89, 11.19, 32.94], [0.72, 0.72, 31.84], [8.58, 11.19, 30.57], [7.27, 0.72, 29.36], [9.9, 0.72, 29.36], [0.72, 11.19, 28.14], [8.59, 9.09, 26.93], [7.27, 11.19, 25.72], [9.89, 11.2, 25.71], [0.72, 0.73, 24.5], [8.59, 11.21, 23.25], [7.28, 9.07, 22.19], [9.88, 9.06, 22.19], [0.63, 11.15, 21.0], [3.34, 9.09, 34.17], [2.03, 11.18, 32.95], [4.65, 11.19, 32.94], [5.96, 0.72, 31.84], [3.34, 11.19, 30.57], [2.03, 0.72, 29.36], [4.65, 0.72, 29.36], [5.96, 11.19, 28.14], [3.34, 9.09, 26.93], [2.03, 11.19, 25.71], [4.65, 11.2, 25.7], [5.96, 0.73, 24.49], [3.34, 11.19, 23.22], [2.03, 9.1, 22.13], [4.65, 9.1, 22.12], [6.04, 11.16, 20.99], [8.59, 0.72, 34.17], [7.27, 2.81, 32.95], [9.89, 2.81, 32.94], [0.72, 4.91, 31.84], [8.58, 2.81, 30.57], [7.27, 4.91, 29.36], [9.9, 4.91, 29.36], [0.72, 2.81, 28.14], [8.59, 0.72, 26.93], [7.28, 2.82, 25.7], [9.89, 2.82, 25.69], [0.72, 4.9, 24.48], [8.59, 2.83, 23.21], [7.28, 0.76, 22.11], [9.89, 0.76, 22.11], [0.74, 2.81, 20.85], [3.34, 0.72, 34.17], [2.03, 2.81, 32.95], [4.65, 2.81, 32.94], [5.96, 4.91, 31.84], [3.34, 2.81, 30.57], [2.03, 4.91, 29.36], [4.65, 4.91, 29.36], [5.96, 2.81, 28.14], [3.34, 0.72, 26.93], [2.03, 2.82, 25.69], [4.65, 2.82, 25.69], [5.96, 4.9, 24.49], [3.35, 2.81, 23.19], [2.03, 0.71, 22.1], [4.65, 0.7, 22.1], [5.96, 2.81, 20.85]], "relaxed_positions_A": [[1.76, 1.88, 6.79], [0.0, 4.99, 7.4], [0.01, 2.51, 8.77], [1.75, 0.27, 8.98], [1.74, 4.06, 10.33], [0.0, 0.9, 10.96], [10.48, 4.47, 13.99], [1.72, 1.35, 14.58], [1.74, 3.83, 15.95], [10.49, 6.06, 16.2], [10.49, 2.27, 17.51], [1.75, 5.41, 18.15], [1.76, 8.16, 6.79], [0.0, 11.27, 7.4], [0.01, 8.79, 8.77], [1.75, 6.55, 8.98], [1.74, 10.34, 10.33], [0.0, 7.17, 10.96], [-0.01, 10.71, 14.0], [1.74, 7.62, 14.63], [1.75, 10.11, 15.96], [10.47, 12.33, 16.18], [0.01, 8.55, 17.57], [1.77, 11.77, 18.11], [5.25, 1.88, 6.79], [3.5, 4.99, 7.4], [3.5, 2.51, 8.77], [5.24, 0.27, 8.98], [5.24, 4.06, 10.33], [3.5, 0.9, 10.96], [3.49, 4.45, 13.98], [5.25, 1.34, 14.58], [5.24, 3.82, 15.94], [3.49, 6.06, 16.18], [3.49, 2.26, 17.51], [5.23, 5.4, 18.14], [5.25, 8.16, 6.79], [3.5, 11.27, 7.4], [3.5, 8.79, 8.77], [5.24, 6.55, 8.98], [5.24, 10.34, 10.33], [3.5, 7.17, 10.96], [3.49, 10.69, 13.97], [5.24, 7.62, 14.63], [5.23, 10.11, 15.96], [3.49, 12.36, 16.11], [3.49, 8.55, 17.56], [5.22, 11.78, 18.09], [8.75, 1.88, 6.79], [7.0, 4.99, 7.4], [7.0, 2.51, 8.77], [8.74, 0.27, 8.98], [8.74, 4.06, 10.33], [6.99, 0.9, 10.96], [7.0, 4.46, 13.99], [8.74, 1.35, 14.61], [8.74, 3.84, 15.96], [6.98, 6.06, 16.2], [6.99, 2.26, 17.51], [8.74, 5.44, 18.17], [8.75, 8.16, 6.79], [7.0, 11.27, 7.4], [7.0, 8.79, 8.77], [8.74, 6.55, 8.98], [8.74, 10.34, 10.33], [6.99, 7.17, 10.96], [7.0, 10.7, 14.0], [8.74, 7.63, 14.65], [8.73, 10.11, 15.99], [7.0, 12.34, 16.17], [6.97, 8.54, 17.57], [8.73, 11.74, 18.17], [8.59, 4.85, 34.42], [7.27, 6.94, 33.2], [9.89, 6.95, 33.2], [0.72, 9.04, 32.09], [8.58, 6.95, 30.83], [7.27, 9.04, 29.62], [9.9, 9.04, 29.62], [0.72, 6.95, 28.39], [8.59, 4.86, 27.19], [7.28, 6.94, 25.97], [9.9, 6.94, 25.97], [0.73, 9.04, 24.78], [8.59, 6.9, 23.48], [7.27, 4.83, 22.36], [9.9, 4.83, 22.36], [0.7, 6.98, 21.18], [3.34, 4.85, 34.42], [2.03, 6.94, 33.2], [4.65, 6.95, 33.2], [5.96, 9.04, 32.09], [3.34, 6.95, 30.83], [2.03, 9.04, 29.62], [4.65, 9.04, 29.62], [5.96, 6.95, 28.39], [3.34, 4.86, 27.19], [2.03, 6.94, 25.97], [4.65, 6.94, 25.97], [5.96, 9.04, 24.78], [3.34, 6.94, 23.47], [2.03, 4.86, 22.39], [4.65, 4.86, 22.38], [5.98, 6.97, 21.18], [8.59, 9.04, 34.42], [7.27, 11.13, 33.2], [9.89, 11.13, 33.2], [0.72, 0.67, 32.09], [8.58, 11.13, 30.83], [7.27, 0.67, 29.62], [9.9, 0.67, 29.62], [0.72, 11.13, 28.39], [8.59, 9.04, 27.19], [7.28, 11.14, 25.98], [9.9, 11.14, 25.97], [0.72, 0.68, 24.75], [8.59, 11.15, 23.49], [7.29, 9.02, 22.45], [9.89, 9.02, 22.44], [0.67, 11.1, 21.23], [3.34, 9.04, 34.42], [2.03, 11.13, 33.2], [4.65, 11.13, 33.2], [5.96, 0.67, 32.09], [3.34, 11.13, 30.83], [2.03, 0.67, 29.62], [4.65, 0.67, 29.62], [5.96, 11.13, 28.39], [3.34, 9.04, 27.19], [2.03, 11.14, 25.97], [4.65, 11.14, 25.97], [5.96, 0.67, 24.75], [3.34, 11.13, 23.48], [2.03, 9.04, 22.41], [4.65, 9.04, 22.42], [6.02, 11.1, 21.25], [8.59, 0.67, 34.42], [7.27, 2.76, 33.2], [9.89, 2.76, 33.2], [0.72, 4.85, 32.09], [8.58, 2.76, 30.83], [7.27, 4.85, 29.62], [9.9, 4.86, 29.62], [0.72, 2.76, 28.39], [8.59, 0.67, 27.19], [7.28, 2.76, 25.97], [9.9, 2.77, 25.97], [0.72, 4.85, 24.74], [8.59, 2.77, 23.46], [7.28, 0.7, 22.38], [9.9, 0.69, 22.38], [0.74, 2.75, 21.12], [3.34, 0.67, 34.42], [2.03, 2.76, 33.2], [4.65, 2.76, 33.2], [5.96, 4.85, 32.09], [3.34, 2.76, 30.83], [2.03, 4.85, 29.62], [4.65, 4.86, 29.62], [5.96, 2.76, 28.39], [3.34, 0.67, 27.19], [2.03, 2.76, 25.97], [4.65, 2.76, 25.96], [5.96, 4.85, 24.74], [3.34, 2.76, 23.45], [2.03, 0.65, 22.39], [4.65, 0.65, 22.39], [5.95, 2.75, 21.12]], "largest_force_eV_per_A": 0.056}, "notes_on_the_results": {"warnings": ["WTe₂ has few states at its Fermi level, which its faces, strain or doping can therefore move, and it's calculated without spin–orbit coupling."]}, "run_times": ["structure search with the learned potential PET-MAD and D3 (168 atoms): 254 s on 16 vCPUs (AMD EPYC).", "r²SCAN+rVV10 relaxation of a slab in our DFT code, 3 runs (72 to 168 atoms): 117 to 1,144 s each on 16 vCPUs (AMD EPYC).", "r²SCAN+rVV10 single point of a slab in our DFT code (168 atoms): 931 s on 60 vCPUs (Intel Xeon).", "r²SCAN+rVV10 single point of a slab in our DFT code, 2 runs (72 to 96 atoms): 245 to 320 s each on 16 vCPUs (AMD EPYC, Intel Xeon)."]}